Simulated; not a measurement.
{"formula": "BaAg2GeTe3S", "space_group": "P1", "property": "band gap under pressure", "method": {"name": "r²SCAN+rVV10, from cells of slightly less and more volume with the shape and atoms relaxed, at 0 K", "program": "dft", "known_error": "In our tests of r²SCAN on nine mostly stiff crystals without moments, the gap's dE/d ln V was on average 1.0 eV from the measured one and its dE/dP 7 meV per GPa, though a soft crystal's error per GPa can be many times that."}, "notes": ["The slopes leave out spin–orbit coupling, which can change them.", "The remaining notes are on the crystal's structure and ground state.", "r²SCAN+rVV10 puts Cu's and Ag's filled d levels too high, so such a compound's gap is typically 0.6 to 1.1 eV too narrow, and can close."], "caution": "The crystal's structure or ground state is in some doubt; see the notes after the results.", "values": {"gap_slope_with_pressure_meV_per_GPa": -65.7, "gap_slope_with_log_volume_eV": 1.87, "least_direct_gap_slope_with_log_volume_eV": 1.87, "hydrostatic_bulk_modulus_GPa": 28.4}, "structure": {"cell": {"a": 6.524, "b": 7.013, "c": 6.829, "alpha": 114.2, "beta": 114.47, "gamma": 98.97}, "sites": [["Ag", "1a", 0, 0, 0], ["Ag", "1a", 0.2542, 0.241, 0.8432], ["Ba", "1a", 0.2477, 0.6668, 0.5414], ["Ge", "1a", 0.6744, 0.2162, 0.5119], ["Te", "1a", 0.6694, 0.2011, 0.1248], ["Te", "1a", 0.7518, 0.8579, 0.4951], ["Te", "1a", 1.0478, 0.5688, 0.9251], ["S", "1a", 0.3159, 0.2054, 0.4721]], "relaxed_in": "r²SCAN+rVV10", "starting_structure": "a calculated one from the Open Quantum Materials Database"}, "ground_state": {"method": "r²SCAN+rVV10", "program": "dft", "energy_above_hull_meV_per_atom": 49, "band_gap_eV": 0.23, "band_gap_with_spin_orbit_eV": 0.24, "magnetic_order": "none"}, "notes_on_the_results": {"notes": ["With 1% less and more volume (steps of 0.01 in ln V), and the shape and atoms relaxed, the pressure changes by +0.29 and −0.28 GPa, which is a bulk modulus of 28.4 GPa. Each 1% of volume changes a by 0.47%, b by 0.07% and c by 0.44%, and the angles too.", "The r²SCAN+rVV10 gap changes by −17 meV when squeezed and by +21 meV when stretched, so dE/d ln V is 1.87 eV and dE/dP is −65.7 meV per GPa.", "The gap stays direct, so the least direct gap has nearly the same slope.", "The remaining notes are on the crystal's structure and ground state.", "The crystal's relaxation moved far from the starting structure."]}, "run_times": {"this_property": ["r²SCAN+rVV10 relaxation in a fixed cell, 11 runs (8 atoms, 180 k-points): from 18 s (1 step) to 75 s (6 steps) on 16 vCPUs (AMD EPYC), summing to 7.3 min.", "r²SCAN+rVV10 single point with band energies, 3 runs (8 atoms, bands at 301 k-points): from 17 s to 21 s (both of those: 100 k-points) on 16 vCPUs (AMD EPYC), summing to 58 s.", "Together these used 2.2 vCPU-hours."]}}